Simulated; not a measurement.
{"formula": "NaMnInCl6", "space_group": "P4_2nm", "property": "Bader charges", "method": {"name": "r²SCAN+U+rVV10 (U = 1.7 eV on Mn), with Bader's analysis of the density", "program": "our DFT code", "known_error": "In our tests on over 100 crystals, our DFT code's and VASP's mean charges of an element differed by 0.01 e in the median, and by about 0.3 e at most, in perchlorates, where our DFT code's match a calculation with all the electrons."}, "notes": ["A Bader charge is not an oxidation state: in a salt it's usually smaller, and in an alloy it also counts how the atoms share the space.", "Our own script averages the atoms' charges, and gives any maximum of the density on a bond between two like atoms of a non-metal or metalloid to those atoms.", "The remaining notes are on the crystal's structure and ground state.", "In our tests on five chlorides and bromides, the gap in r²SCAN with a U was up to 1.5 eV too narrow.", "r²SCAN+U+rVV10 can choose the wrong magnetic order, or give one to a crystal that really has none."], "structure": {"cell": {"a": 6.12, "c": 11.55}, "sites": [["Na", "2a", 0, 0, 0], ["Mn", "2a", 0, 0, 0.3315], ["In", "2a", 0, 0, 0.6669], ["Cl", "4c", 0.1884, 0.1884, 0.4996], ["Cl", "4c", 0.2059, 0.2059, 0.1747], ["Cl", "4c", 0.2039, 0.2039, 0.8233]], "relaxed_in": "r²SCAN+U+rVV10 (U = 1.7 eV on Mn)", "starting_structure": "a calculated one from the Alexandria database"}, "values": {"mean_charges_e": {"Na": 0.88, "Mn": 1.48, "In": 1.77, "Cl": -0.69}, "mean_basin_volumes_Å3": {"Na": 8.5, "Mn": 11.5, "In": 13.7, "Cl": 30.4}}, "ground_state": {"method": "r²SCAN+U+rVV10", "program": "our DFT code", "energy_above_hull_meV_per_atom": 25, "magnetic_order": "antiferromagnetic"}, "run_times": {"this_property": ["Our DFT code, r²SCAN+U+rVV10 single point with Bader charges (36 atoms, 64 k-points, spin-polarised): 66 s on 16 vCPUs (AMD EPYC)."]}}